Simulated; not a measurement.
{"formula": "MoS2", "space_group": "P6_3/mmc", "property": "point defect", "of": {"defect": "interstitial S"}, "method": {"name": "r²SCAN+rVV10 supercell at one k-point, searched from several starting structures in PBEsol, corrected for its size, and set against HSE06's band edges, with the energies of the states that are stable or nearly so from a larger supercell of 114 atoms", "program": "VASP 6.6.1, with our DFT code for the band edges and the permittivity, and pydefect 0.10.1 for the correction", "known_error": "This sort of defect wasn't checked systematically, but donors' levels deeper than 0.1 eV were 0.4 eV from measured ones on average, and anion vacancies' 0.6 eV; formation energies were 0.5 eV off for Schottky and Frenkel pairs, nearly all in halides, and a like calculation of neutral oxygen vacancies was 0.8 eV off; those tests had no larger supercell."}, "notes": ["Charges from 0 to −2 were calculated, in a supercell of 54 atoms whose images lie 9.5 Å apart. There, at one mean-value k-point, away from Γ, VASP relaxed 13 defect structures with PBEsol, and then, with r²SCAN+rVV10, the best at each charge that the defect held. A relaxation stops, often at its first step in the second functional, once it is predicted to gain under 4 meV more in the first or 8 meV in the second, and that gain is counted. One that runs out of steps may have up to 50 meV left. The size correction (after Kumagai and Oba) uses a static permittivity of 5.6 to 14.8 by axis."], "caution": "Some of these results are doubtful; see the notes after them.", "values": {"host_band_gap_eV": 1.44, "stable_charges": [0], "further_charges_may_be_stable": true, "transition_levels": [], "formation_energy_with_fermi_level_at_valence_band_top_eV": {"0": 2.72, "-1": 4.36}, "formation_energy_with_fermi_level_in_mid_gap_eV": 2.72, "growth_for_these_energies": {"favours_the_defect": "most", "chemical_potentials_from_elements_at_0_K_eV": {"S": 0.0}, "in_equilibrium_with": ["elemental S"]}, "opposite_growth": {"chemical_potentials_from_elements_at_0_K_eV": {"S": -1.48}, "in_equilibrium_with": ["elemental Mo"], "adds_to_formation_energy_eV": 1.48}}, "structure": {"cell": {"a": 3.176, "c": 12.514}, "sites": [["Mo", "2b", 0, 0, 0.25], ["S", "4f", "1/3", "2/3", 0.1258]], "relaxed_in": "r²SCAN+rVV10", "starting_structure": "a calculated one from the Materials Project"}, "ground_state": {"method": "r²SCAN+rVV10", "program": "our DFT code", "energy_above_hull_meV_per_atom": 5, "magnetic_order": "none"}, "notes_on_the_results": {"notes": ["The perfect crystal gains by a distortion that a defect or a carrier set off in another calculation, so it is probably unstable at 0 K, and these numbers are for the undistorted form.", "Aligned by the mean electrostatic potential, HSE06's valence-band top lies 0.28 eV below r²SCAN+rVV10's, and its conduction-band bottom 0.11 eV above r²SCAN+rVV10's, whose gap is 1.05 eV with the supercell's settings. Unless it is said below, a deep level stays put while those edges move, so its depth changes by that edge's shift.", "With r²SCAN+rVV10, VASP also relaxed the states that are stable or nearly so in a larger supercell, of 114 atoms whose images lie 13.8 Å apart, and corrected them likewise. That changed their energies by −0.02 eV at 0 and +0.03 eV at −1. The results include those changes, while the structures and any other state's energy are the first cell's. Counting from the valence-band top, the first cell alone gave no level in the gap.", "The defect is neutral at every Fermi level, with no level in the gap. No negative state was found to be stable in the gap (though the crossing (0/−1) lies only 0.20 eV inside the conduction band).", "At a charge of 0, it has 2 S at 2.02 to 2.24 Å.", "At a charge of 0, −1 and −2 at least one starting structure didn't settle, or rearranged the whole cell, and is left out. No run was made at a positive charge, since the search stops where PBEsol shows no level of the defect's own for more holes, so such a state isn't ruled out.", "With the Fermi level at the valence-band top, the formation energy is 6.69 eV at a charge of −2. By these runs that charge is never stable, and in a larger cell the defect may not keep it.", "At a charge of −1, where it isn't stable, the last carriers may be the band's own, which only so small a cell holds near the defect. Only the nearest neighbours are listed, so longer bonds may be left out.", "The remaining notes are on the crystal's structure and ground state.", "The crystal lies 5 meV per atom above another structure of this formula, a measured one (COD 1531960) in space group P6_3/mmc too but with its atoms arranged differently.", "At its size, the gap in r²SCAN+rVV10 is typically 20 to 40% too narrow, by our tests, and can be under half the real one."]}, "run_times": {"this_property": ["Our DFT code, r²SCAN single point, 2 runs (6 atoms): 3 s (98 k-points) and 3 s (432 k-points) on 4 vCPUs.", "Our DFT code, r²SCAN single point with band energies, 4 runs (6 atoms): from 3 s (98 k-points, bands at 6 k-points) to 6 s (243 k-points, bands at 4 k-points) on 4 vCPUs, summing to 18 s.", "Our DFT code, HSE06 single point with band energies (6 atoms, 243 k-points, bands at 3 k-points): 27 s on 16 vCPUs (AMD EPYC).", "Our DFT code, r²SCAN DFPT Γ-point phonons, permittivity and Born charges with their ground state (6 atoms, 243 k-points, 243-point k-mesh for the density and further k-points of its own for the field's response): 13 s on 16 vCPUs (AMD EPYC).", "pydefect, finite-size charge corrections, 9 runs: 2 to 4 s each on 4 vCPUs (Intel Xeon), summing to 28 s.", "Its runs, timed or not, include those on the perfect crystal, and any on an element, but not those behind its hull of competing phases."]}}